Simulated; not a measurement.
{"property": "XPS core-level shifts at a defect", "host": "zinc-blende ZnSe", "formula": "ZnSe", "space_group": "F-43m", "defect": "Pb on a site of Zn", "symbol": "Pb_Zn(0)", "charge": 0, "series": ["Core-level shifts of the host's atoms around a guest on a site of Zn in zinc-blende ZnSe"], "method": "Every value is calculated by DFT, and not measured, in the plane-wave PAW program VASP 6.6.1. The cell has 216 sites, on a lattice from r²SCAN in our DFT code, with one mean-value k-point, a cutoff of 320 eV, a finer grid for the density than usual and the PAW files Pb_d, Se_GW and Zn. The start is the lowest state of this charge in an earlier search of many sites, shapes and spins, in r²SCAN and HSE06. Its relaxation is in the meta-GGA r²SCAN, as a closed shell. That state's bonds, charges and core levels are used to choose at most three atoms, within 5.5 Å of the defect. On that structure, r²SCAN, the screened hybrid HSE06 and the GGA PBEsol give each one's binding energy as the difference of two total energies (ΔSCF), without and with a whole core hole. Its electron leaves the cell, the valence electrons relax, and the atoms and the other core electrons are held. The hole has no spin, and there is no spin–orbit coupling. Such an energy holds a constant of the PAW file, so only its shift is given, from a reference in the same supercell. Our own code aligns each cell with the perfect one by its far atoms' core levels, and takes out the potential of a charged defect's images, as Kumagai and Oba's point charges (Phys. Rev. B 89, 195205) in the crystal's calculated static permittivity. Bader charges are from critic2, with the smooth valence density summed in the whole density's basins, so they can differ from all-electron ones. The warm-ups start from neutral atoms' density, which in a charged cell draws a harmless warning from VASP's mixer (BRMIX).", "definitions": "A positive shift is to a higher binding energy. It's that between two peaks of one sample, with one Fermi level, in the limit of few defects. A defect that moves the Fermi level also moves all the peaks together, which isn't counted. A charged defect's own potential is counted, with no screening by free carriers or by a nearby defect of the other sign. The initial-state part is from the Kohn–Sham core level in the ground state, and the screening part is the rest, which is negative where the electrons screen the hole better than at the reference. The final state is the one that an SCF with a closed shell reached, and there are no satellites, widths or intensities. Few atoms lie beside a dilute defect, so a shift doesn't show that its peak could be seen. A small v is a vacancy.", "lab_check": "This method missed its lab check, whose mark was a mean miss of 25%. On 36 shifts of a host's atom with one or two known bonds changed, r²SCAN's mean miss was 0.63 eV, or 56% of the measured shifts' mean size (59% in HSE06 and 52% in PBEsol). Of the 34 that were measured at 0.3 eV or more, it gave 33 the right sign and 1 almost no shift, but it gave the smaller shift of Si–H in silicon the wrong sign. All are lines of O, C, Si, Ge or As, so no metal's line was checked, and none was measured at a lone defect in a bulk crystal. They are of the same bond at a surface, at an interface or in a film, where its strain, screening and charge differ. Our shift was too large in 13 of the 14 where our defect was charged (mostly O–H), and too small in 15 of the 22 where it was neutral. On 6 shifts between two forms of a guest, mostly in heavily doped or implanted samples, r²SCAN's mean miss was 2.55 eV (89%), with every sign right. Most of that miss is from two shifts in SiO₂ between forms of opposite charge, which it made about 2.5 times too large.", "known_error": "In our tests in r²SCAN, a cell about twice as large moved 35 shifts at 16 charged defects by a mean 0.02 eV (1.5% of their mean size) and at most 0.08, and 12 shifts at 6 neutral ones by a mean 0.04 eV (6%) and at most 0.15, at a deep defect in silicon. A cutoff of 600 eV with harder PAW files for the light elements moved 20 shifts by a mean 0.01 eV (0.7%). Like atoms' core levels in the perfect cells differ by up to 0.04 eV, and mostly by under 0.01, so a shift of under 0.1 eV means little. Searching 47 defects again, with three times the random moves, found a state that was over 0.1 eV lower at 5 of their 154 stable charges (3%), all in oxides.", "notes": ["Pb's own line isn't given, as this defect is the reference for Pb's other forms in this crystal."], "lines": [{"line": "Se 3d", "atom": "Se4", "which": "the Se whose bonds the defect changes most, or one of several such, which is on or near a site of its own, 2.9 Å from the nearest part of the defect", "neighbours_in_r²SCAN": "3 Zn at 2.43 Å and 1 Pb at 2.85 Å", "Bader_charge_in_r²SCAN_e": -0.83, "against": "the line of Se in the perfect crystal", "shift_eV": {"r²SCAN": -0.42, "HSE06": -0.42, "PBEsol": -0.38}, "agreement_between_methods": "The three methods agree on the sign. They span 0.04 eV, or 10% of their mean size.", "parts_in_r²SCAN_eV": {"initial_state": -0.28, "screening": -0.14}, "alignment_and_images_included_in_r²SCAN_eV": 0.05, "reference_sites_in_r²SCAN": [{"neighbours": "4 Zn at 2.45 Å", "Bader_charge_e": -0.8}]}, {"line": "Zn 2p", "atom": "Zn7", "which": "of the Zn at and around the defect, the one with the largest initial-state shift, which is on or near a site of its own, 4.1 Å from the nearest part of the defect", "neighbours_in_r²SCAN": "4 Se at 2.43 to 2.46 Å", "Bader_charge_in_r²SCAN_e": 0.8, "against": "the line of Zn in the perfect crystal", "shift_eV": {"r²SCAN": -0.01, "HSE06": -0.01, "PBEsol": -0.01}, "agreement_between_methods": "The three methods agree that it's within 0.1 eV of zero. They span 0.00 eV.", "parts_in_r²SCAN_eV": {"initial_state": 0.01, "screening": -0.02}, "alignment_and_images_included_in_r²SCAN_eV": 0.05, "reference_sites_in_r²SCAN": [{"neighbours": "4 Se at 2.45 Å", "Bader_charge_e": 0.8}]}], "structure_in_r²SCAN": {"shape": "One Pb lies on a 4-fold site of Zn, with 4 Se at 2.85 Å.", "largest_force_eV_per_Å": 0.01, "triplet_above_the_closed_shell_at_this_structure_and_k_point_eV": 1.89, "nearest_and_most_shifted_atoms": {"columns": "atom, x, y and z (Å from the defect's middle), Bader charge (e), and initial-state shift (eV; Se 3d and Zn 2p) from its own site in the perfect crystal, or for one of the defect's own atoms from its reference", "rows": ["Pb1 0.000 0.000 0.000 +0.90 –", "Se2 -1.650 -1.647 1.644 -0.83 -0.26", "Se3 -1.668 1.637 -1.638 -0.83 -0.28", "Se4 1.637 1.641 1.666 -0.83 -0.28", "Se5 1.635 -1.667 -1.642 -0.83 -0.28", "Zn6 2.894 2.896 0.010 +0.80 +0.01", "Zn7 2.893 -0.013 -2.898 +0.80 +0.01", "Zn8 -0.015 2.895 -2.897 +0.80 +0.01", "Zn9 2.897 -0.013 2.919 +0.80 +0.01", "Zn10 2.895 -2.921 0.010 +0.80 +0.01", "Zn11 -0.017 2.900 2.921 +0.80 +0.01", "Zn12 -2.924 -0.014 -2.900 +0.80 +0.01", "Zn13 -2.926 2.900 0.012 +0.80 +0.01", "Zn14 -0.017 -2.924 -2.902 +0.80 +0.01", "Zn15 -0.012 -2.916 2.913 +0.80 +0.01", "Zn16 -2.919 -0.009 2.913 +0.80 +0.01", "Se17 4.237 1.407 -1.410 -0.80 +0.04", "Se18 1.406 4.240 -1.410 -0.80 +0.04", "Se19 1.405 1.408 -4.242 -0.80 +0.04", "Se20 -1.434 4.242 1.429 -0.80 +0.04"]}, "primitive_cell_Å": ["2.8333 -2.8333 0.0000", "-2.8333 0.0000 -2.8333", "2.8333 2.8333 0.0000"], "supercell_matrix": [[-3, 0, 3], [-3, 0, -3], [-3, -6, -3]], "nearest_image_Å": 17}, "run_times": ["r²SCAN relaxation in VASP, with core levels and a triplet's single point (216 atoms): 2,296 s on 16 vCPUs (AMD EPYC).", "r²SCAN relaxation of the perfect cell in VASP, with core levels (216 atoms): 1,270 s on 16 vCPUs (AMD EPYC).", "r²SCAN single point in VASP, and its Bader charges in critic2, 2 runs (216 atoms): 962 to 1,198 s each on 16 vCPUs (AMD EPYC).", "r²SCAN single points without a core hole and with each, in VASP, from a semilocal warm-up, 3 runs (216 atoms): 1,303 to 1,828 s each on 16 vCPUs (Intel Xeon).", "HSE06 single point without a core hole, in VASP, from a semilocal warm-up, 2 runs (216 atoms): 5,490 to 6,090 s each on 16 vCPUs (Intel Xeon).", "HSE06 single point with a core hole, in VASP, from a semilocal warm-up, 4 runs (216 atoms): 4,022 to 6,619 s each on 16 vCPUs (AMD EPYC, Intel Xeon).", "PBEsol single points without a core hole and with each, in VASP, from a semilocal warm-up, 3 runs (216 atoms): 960 to 1,853 s each on 16 vCPUs (AMD EPYC, Intel Xeon).", "PBEsol single point without a core hole, in VASP, from a semilocal warm-up (216 atoms): 450 s on 16 vCPUs (AMD EPYC)."]}